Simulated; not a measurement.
{"material": "amorphous Ta₂O₅ on InSb", "family": "amorphous insulators on silicon, germanium and other cubic channels", "design": {"channel": "InSb", "host": "Ta", "guest": null, "share": 0.1, "nitrogen": 0}, "what": "one periodic stack of amorphous Ta₂O₅ and InSb(001), with two interfaces", "formula": "In48Ta48O132Sb40", "method": "A stack is periodic, with two abrupt interfaces on InSb(001), and has no native oxide, interlayer, hydrogen or fixed charge. Both of the channel's faces end in In. The insulator has just enough extra anions to take the electrons of the faces' cut bonds. The insulator was melted and quenched between the faces by the learned potential PET-MAD, with every mass set to 25 u, under restraints that keep the channel whole, its back bonds free of anions, the anions apart and the film unpolarised. Then r²SCAN relaxed it for up to about eight steps at one k-point, with the channel's inner planes held, and lined up the two sides by the potentials at their atoms. The insulator's edges are medians over 6 cells of the glass alone, which PET-MAD quenched and r²SCAN relaxed. They are from PBE0 with 1/ε∞ of exact exchange, in one snapshot of PET-MAD's zero-point and 300 K vibrations. The channel's edges are HSE06's at r²SCAN's lattice, with the valence edge raised as spin–orbit coupling raises r²SCAN's. The code is our DFT code, but for the channel's lattice and spin–orbit shift and the glass's ε∞, which are VASP's.", "check_against_measurements": {"summary": "This method failed its check, against internal photoemission from one group on 12 channels and photoemission from seven groups on silicon. Between channels, a change in the insulator's conduction edge over the channel's valence edge was 0.68 eV off (root mean square), where 0.5 was allowed and predicting no change gives 0.70. A change of insulator was 0.69 eV off for electrons, against 0.64, and 0.87 for holes, against 0.92. Without silica, both were about twice as far off as predicting no change. Against internal photoemission, the conduction edges of insulators other than silica lay 0.5 eV too low on silicon, on average, and 0.5 eV too high on germanium. Barriers for holes were 0.7 eV too high on average, and Al₂O₃'s and HfO₂'s on silicon 0.9 to 2.3 eV too high. Nine of the alloy channels weren't compared, SiGe among them. The channel's gap, which the barrier for electrons subtracts, is unchecked, as are the density, the permittivity and the bonds.", "properties": {}}, "caveats": ["The potential feels no long-range field, and it sets where the ions near the interface end up, and so the interface's dipole. Melting eight pairs again in r²SCAN moved their mean barriers by up to 0.7 eV, and the standard errors leave that out.", "A stack has a gap if r²SCAN gives it over 0.3 eV at its one k-point. The others are averaged in, and the mean is unsound if they are the majority.", "By our own rule, a cell is partly crystallised if its cations' strongest Bragg peak is over half a perfect crystal's. Glassy ones have 0.15 to 0.4 of it, and some lie between.", "The hybrid's gaps of these glasses can miss those of real films by about 2 eV either way. Silica's is 9.9 eV against a measured 8.9 (Afanas'ev and Stesmans, 2000)."], "caution": "Some of these results are doubtful; see the notes after them.", "this_stack": {"electron_barrier_ev": 2.756, "hole_barrier_ev": 2.907, "r2scan_gap_at_one_k_point_ev": 0.929}, "mean_of_all_stacks": {"electron_barrier_ev": 2.352, "hole_barrier_ev": 3.311, "percent_with_a_gap": 100.0}, "partly_crystallised": false, "strongest_bragg_peak_of_the_cations": 0.174, "mean_atom_of_the_channel_faces": {"bonds_to_insulator_anions": 2.562, "bonds_to_insulator_cations": 0.062, "bonds_along_the_face": 0.0, "share_with_under_four_bonds": 0.0}, "largest_force_left_ev_angstrom": 0.093, "quench_ps": 13.8, "structure_from_learned_potential": {"lattice_angstrom": [[13.113, 0.0, 0.0], [0.0, 13.113, 0.0], [0.0, 0.0, 33.962]], "sites_fractional": [["In", 0.0173, 0.0006, 0.4716], ["In", 0.2235, 0.2675, 0.4903], ["In", 0.0212, 0.5167, 0.4685], ["In", 0.2375, 0.7351, 0.482], ["In", 0.477, 0.9592, 0.4936], ["In", 0.8074, 0.3159, 0.4787], ["In", 0.486, 0.5054, 0.481], ["In", 0.7977, 0.7907, 0.487], ["Sb", 0.127, 0.3676, 0.4261], ["Sb", 0.3733, 0.1267, 0.4481], ["Sb", 0.1449, 0.8761, 0.429], ["Sb", 0.3713, 0.6287, 0.4275], ["Sb", 0.6294, 0.3833, 0.4383], ["Sb", 0.8777, 0.1407, 0.4356], ["Sb", 0.6282, 0.8745, 0.4408], ["Sb", 0.8752, 0.6406, 0.4336], ["In", 0.9972, 0.2463, 0.3826], ["In", 0.2658, 0.0157, 0.3868], ["In", 0.0052, 0.7566, 0.3847], ["In", 0.2525, 0.5009, 0.3834], ["In", 0.4981, 0.2455, 0.3909], ["In", 0.7474, 0.003, 0.3894], ["In", 0.5065, 0.7545, 0.3874], ["In", 0.7507, 0.5062, 0.3866], ["Sb", 0.125, 0.125, 0.3378], ["Sb", 0.375, 0.375, 0.3378], ["Sb", 0.125, 0.625, 0.3378], ["Sb", 0.375, 0.875, 0.3378], ["Sb", 0.625, 0.125, 0.3378], ["Sb", 0.875, 0.375, 0.3378], ["Sb", 0.625, 0.625, 0.3378], ["Sb", 0.875, 0.875, 0.3378], ["In", 0.0, 0.0, 0.2896], ["In", 0.25, 0.25, 0.2896], ["In", 0.0, 0.5, 0.2896], ["In", 0.25, 0.75, 0.2896], ["In", 0.5, 0.0, 0.2896], ["In", 0.75, 0.25, 0.2896], ["In", 0.5, 0.5, 0.2896], ["In", 0.75, 0.75, 0.2896], ["Sb", 0.125, 0.375, 0.2413], ["Sb", 0.375, 0.125, 0.2413], ["Sb", 0.125, 0.875, 0.2413], ["Sb", 0.375, 0.625, 0.2413], ["Sb", 0.625, 0.375, 0.2413], ["Sb", 0.875, 0.125, 0.2413], ["Sb", 0.625, 0.875, 0.2413], ["Sb", 0.875, 0.625, 0.2413], ["In", 0.0, 0.25, 0.1931], ["In", 0.25, 0.0, 0.1931], ["In", 0.0, 0.75, 0.1931], ["In", 0.25, 0.5, 0.1931], ["In", 0.5, 0.25, 0.1931], ["In", 0.75, 0.0, 0.1931], ["In", 0.5, 0.75, 0.1931], ["In", 0.75, 0.5, 0.1931], ["Sb", 0.125, 0.125, 0.1448], ["Sb", 0.375, 0.375, 0.1448], ["Sb", 0.125, 0.625, 0.1448], ["Sb", 0.375, 0.875, 0.1448], ["Sb", 0.625, 0.125, 0.1448], ["Sb", 0.875, 0.375, 0.1448], ["Sb", 0.625, 0.625, 0.1448], ["Sb", 0.875, 0.875, 0.1448], ["In", 0.9979, 0.0012, 0.0944], ["In", 0.2418, 0.2563, 0.0978], ["In", 0.9979, 0.5004, 0.0957], ["In", 0.245, 0.7536, 0.0945], ["In", 0.4989, 0.9953, 0.0969], ["In", 0.7685, 0.2318, 0.0979], ["In", 0.5007, 0.498, 0.0967], ["In", 0.7472, 0.7526, 0.1009], ["Sb", 0.121, 0.3635, 0.0416], ["Sb", 0.3649, 0.1231, 0.0566], ["Sb", 0.1344, 0.8897, 0.0456], ["Sb", 0.3795, 0.6209, 0.0445], ["Sb", 0.636, 0.3638, 0.0579], ["Sb", 0.8948, 0.136, 0.0424], ["Sb", 0.6213, 0.8611, 0.05], ["Sb", 0.8901, 0.6545, 0.0564], ["In", 0.0967, 0.2206, 0.9763], ["In", 0.2582, 0.0284, 0.9932], ["In", 0.9852, 0.8021, 0.997], ["In", 0.2875, 0.459, 0.0028], ["In", 0.5112, 0.234, 0.0154], ["In", 0.741, 0.01, 0.0131], ["In", 0.5538, 0.6939, 0.0021], ["In", 0.767, 0.5051, 0.0258], ["O", 0.3991, 0.1297, 0.6026], ["O", 0.3181, 0.0947, 0.7732], ["Ta", 0.8207, 0.2228, 0.6711], ["O", 0.4312, 0.2278, 0.8157], ["Ta", 0.5133, 0.9313, 0.6835], ["Ta", 0.6439, 0.6748, 0.8299], ["Ta", 0.2443, 0.501, 0.5239], ["O", 0.0649, 0.463, 0.5997], ["O", 0.4108, 0.358, 0.9898], ["O", 0.8784, 0.9328, 0.49], ["O", 0.6569, 0.5712, 0.9856], ["Ta", 0.8275, 0.7786, 0.5854], ["O", 0.2541, 0.1802, 0.6625], ["O", 0.2192, 0.9138, 0.8025], ["O", 0.3881, 0.8173, 0.8935], ["O", 0.8052, 0.5403, 0.7392], ["Ta", 0.7296, 0.3115, 0.8816], ["Ta", 0.5258, 0.7946, 0.9049], ["Ta", 0.1151, 0.9566, 0.9223], ["O", 0.9256, 0.1279, 0.7563], ["O", 0.1701, 0.8665, 0.8816], ["O", 0.2271, 0.1995, 0.8356], ["O", 0.7328, 0.1034, 0.7656], ["O", 0.0813, 0.3931, 0.8045], ["Ta", 0.7631, 0.4565, 0.7858], ["Ta", 0.0318, 0.5326, 0.802], ["Ta", 0.7569, 0.0022, 0.727], ["O", 0.6247, 0.4333, 0.6712], ["O", 0.8828, 0.94, 0.7314], ["O", 0.7347, 0.4016, 0.8392], ["O", 0.6629, 0.5551, 0.8013], ["Ta", 0.1109, 0.1889, 0.676], ["Ta", 0.6597, 0.5459, 0.9287], ["O", 0.6196, 0.2238, 0.8942], ["O", 0.1511, 0.1749, 0.5321], ["O", 0.1263, 0.2633, 0.7271], ["O", 0.7403, 0.0624, 0.5362], ["Ta", 0.9387, 0.5392, 0.9523], ["O", 0.0841, 0.0647, 0.8835], ["O", 0.7833, 0.5526, 0.6516], ["O", 0.4449, 0.352, 0.5971], ["Ta", 0.6189, 0.1046, 0.8599], ["O", 0.5158, 0.2258, 0.743], ["O", 0.8332, 0.3191, 0.7784], ["O", 0.2721, 0.3538, 0.7866], ["O", 0.7679, 0.742, 0.8215], ["O", 0.0124, 0.5705, 0.5357], ["O", 0.8459, 0.3627, 0.689], ["O", 0.9535, 0.7224, 0.6037], ["O", 0.4749, 0.5331, 0.5474], ["O", 0.4042, 0.4467, 0.8405], ["Ta", 0.1648, 0.783, 0.7807], ["Ta", 0.3573, 0.2827, 0.9448], ["O", 0.2482, 0.4681, 0.7265], ["O", 0.2257, 0.9165, 0.952], ["O", 0.09, 0.0621, 0.7922], ["O", 0.8514, 0.2617, 0.8984], ["Ta", 0.2224, 0.0682, 0.8138], ["O", 0.767, 0.6443, 0.5673], ["O", 0.1042, 0.0636, 0.967], ["O", 0.5622, 0.7399, 0.7922], ["O", 0.3921, 0.6276, 0.7095], ["Ta", 0.8385, 0.938, 0.9328], ["Ta", 0.5707, 0.7529, 0.6159], ["O", 0.4923, 0.6575, 0.8596], ["Ta", 0.7719, 0.8881, 0.834], ["O", 0.5441, 0.9124, 0.623], ["O", 0.9011, 0.065, 0.9192], ["O", 0.6541, 0.9184, 0.7059], ["O", 0.3162, 0.6389, 0.5255], ["O", 0.5178, 0.0617, 0.6629], ["O", 0.6001, 0.6078, 0.6131], ["O", 0.0981, 0.5481, 0.8548], ["O", 0.8447, 0.8751, 0.9838], ["O", 0.2496, 0.765, 0.7373], ["O", 0.5462, 0.0688, 0.8142], ["O", 0.0071, 0.0252, 0.5345], ["O", 0.8876, 0.1148, 0.5756], ["O", 0.6011, 0.0954, 0.9998], ["O", 0.2463, 0.3037, 0.5963], ["O", 0.1171, 0.7737, 0.5207], ["O", 0.3096, 0.3746, 0.6603], ["O", 0.5038, 0.0052, 0.5508], ["O", 0.5149, 0.4953, 0.9157], ["Ta", 0.743, 0.5326, 0.5991], ["O", 0.0751, 0.674, 0.7915], ["O", 0.7265, 0.1994, 0.8354], ["O", 0.6276, 0.1425, 0.5952], ["Ta", 0.5292, 0.8785, 0.7814], ["Ta", 0.754, 0.1804, 0.571], ["O", 0.7154, 0.9994, 0.949], ["O", 0.409, 0.7004, 0.5924], ["Ta", 0.155, 0.3835, 0.7553], ["O", 0.7573, 0.8588, 0.5431], ["Ta", 0.1866, 0.4147, 0.6251], ["O", 0.4712, 0.1904, 0.9548], ["Ta", 0.1732, 0.4847, 0.8957], ["Ta", 0.4517, 0.7098, 0.5337], ["O", 0.4117, 0.0029, 0.9744], ["Ta", 0.4606, 0.127, 0.7741], ["O", 0.9932, 0.6594, 0.9691], ["Ta", 0.5188, 0.0511, 0.6019], ["O", 0.9972, 0.8858, 0.9378], ["Ta", 0.2941, 0.8621, 0.8524], ["O", 0.989, 0.2816, 0.5647], ["Ta", 0.3546, 0.2509, 0.6299], ["O", 0.2853, 0.7381, 0.6542], ["O", 0.7507, 0.2791, 0.5342], ["O", 0.5603, 0.7789, 0.5607], ["O", 0.4157, 0.5369, 0.6372], ["O", 0.7122, 0.7809, 0.622], ["O", 0.2244, 0.5438, 0.6525], ["O", 0.6746, 0.4029, 0.7432], ["Ta", 0.5032, 0.4793, 0.5967], ["O", 0.0654, 0.8733, 0.7587], ["O", 0.7195, 0.0091, 0.864], ["O", 0.3704, 0.9114, 0.6832], ["Ta", 0.0449, 0.1484, 0.5669], ["Ta", 0.9741, 0.1622, 0.8895], ["O", 0.6183, 0.816, 0.8645], ["Ta", 0.5632, 0.3189, 0.7011], ["O", 0.4591, 0.4214, 0.717], ["O", 0.6955, 0.4076, 0.9225], ["O", 0.9247, 0.4092, 0.5014], ["O", 0.882, 0.9157, 0.5935], ["Ta", 0.0126, 0.0078, 0.7491], ["O", 0.2559, 0.7418, 0.824], ["Ta", 0.8571, 0.9796, 0.5441], ["Ta", 0.283, 0.641, 0.6136], ["Ta", 0.4243, 0.5437, 0.8782], ["O", 0.2579, 0.1942, 0.9635], ["O", 0.914, 0.7589, 0.5341], ["O", 0.6851, 0.243, 0.6936], ["O", 0.258, 0.4095, 0.9435], ["Ta", 0.7528, 0.4664, 0.6967], ["O", 0.7877, 0.0806, 0.6832], ["O", 0.5266, 0.0508, 0.8974], ["O", 0.2946, 0.0119, 0.8572], ["O", 0.3342, 0.411, 0.5], ["Ta", 0.357, 0.4938, 0.6925], ["O", 0.501, 0.0054, 0.7443], ["O", 0.376, 0.289, 0.8909], ["O", 0.2649, 0.5059, 0.5807], ["O", 0.4736, 0.8216, 0.7344], ["O", 0.4275, 0.8883, 0.8178], ["O", 0.0663, 0.5034, 0.7485], ["O", 0.6734, 0.9134, 0.7904], ["O", 0.533, 0.6596, 0.4939], ["O", 0.107, 0.329, 0.6563], ["O", 0.2921, 0.5752, 0.8974], ["O", 0.6435, 0.4337, 0.587], ["O", 0.1327, 0.4082, 0.5276], ["Ta", 0.3607, 0.7674, 0.7007], ["O", 0.9368, 0.1791, 0.8356], ["O", 0.0506, 0.4745, 0.9274], ["O", 0.8181, 0.8539, 0.8903], ["Ta", 0.3256, 0.3092, 0.8357], ["O", 0.0452, 0.2524, 0.9206], ["O", 0.0863, 0.059, 0.7068], ["Ta", 0.837, 0.1862, 0.7941], ["O", 0.1639, 0.6845, 0.589], ["O", 0.2091, 0.3777, 0.8668], ["O", 0.0924, 0.1324, 0.6172], ["O", 0.8579, 0.4563, 0.5805], ["Ta", 0.0387, 0.7005, 0.556], ["O", 0.9605, 0.1951, 0.6732], ["O", 0.5517, 0.8889, 0.9435], ["O", 0.5562, 0.6827, 0.939], ["O", 0.8921, 0.5158, 0.807], ["O", 0.7937, 0.2506, 0.619], ["Ta", 0.5318, 0.0401, 0.9542], ["O", 0.4767, 0.2635, 0.6638], ["O", 0.1696, 0.5759, 0.4841], ["O", 0.5038, 0.7703, 0.6657], ["O", 0.3906, 0.8241, 0.5085], ["O", 0.8983, 0.4562, 0.9927], ["O", 0.6741, 0.6105, 0.8806], ["Ta", 0.9842, 0.4242, 0.5558], ["O", 0.8126, 0.57, 0.9305], ["O", 0.8807, 0.9452, 0.8127]]}, "structure_after_r2scan": {"lattice_angstrom": [[13.113, 0.0, 0.0], [0.0, 13.113, 0.0], [0.0, 0.0, 33.962]], "sites_fractional": [["In", 0.0127, 0.9956, 0.4713], ["In", 0.2274, 0.2583, 0.4883], ["In", 0.0178, 0.5106, 0.4693], ["In", 0.2307, 0.7296, 0.4824], ["In", 0.4709, 0.9528, 0.4902], ["In", 0.8042, 0.3101, 0.4788], ["In", 0.4814, 0.4991, 0.4808], ["In", 0.793, 0.7834, 0.4859], ["Sb", 0.1239, 0.362, 0.4267], ["Sb", 0.373, 0.122, 0.4464], ["Sb", 0.1425, 0.8732, 0.4295], ["Sb", 0.3661, 0.6228, 0.4278], ["Sb", 0.6277, 0.3803, 0.4386], ["Sb", 0.8764, 0.1368, 0.4356], ["Sb", 0.6252, 0.8687, 0.44], ["Sb", 0.8746, 0.6358, 0.4333], ["In", 0.9942, 0.2435, 0.3823], ["In", 0.2622, 0.0127, 0.3864], ["In", 0.0031, 0.7542, 0.3847], ["In", 0.247, 0.4953, 0.3833], ["In", 0.4979, 0.2446, 0.3905], ["In", 0.7441, 1.0, 0.3896], ["In", 0.5028, 0.7496, 0.3873], ["In", 0.748, 0.5034, 0.3866], ["Sb", 0.125, 0.125, 0.3378], ["Sb", 0.375, 0.375, 0.3378], ["Sb", 0.125, 0.625, 0.3378], ["Sb", 0.375, 0.875, 0.3378], ["Sb", 0.625, 0.125, 0.3378], ["Sb", 0.875, 0.375, 0.3378], ["Sb", 0.625, 0.625, 0.3378], ["Sb", 0.875, 0.875, 0.3378], ["In", 0.0, 0.0, 0.2896], ["In", 0.25, 0.25, 0.2896], ["In", 0.0, 0.5, 0.2896], ["In", 0.25, 0.75, 0.2896], ["In", 0.5, 0.0, 0.2896], ["In", 0.75, 0.25, 0.2896], ["In", 0.5, 0.5, 0.2896], ["In", 0.75, 0.75, 0.2896], ["Sb", 0.125, 0.375, 0.2413], ["Sb", 0.375, 0.125, 0.2413], ["Sb", 0.125, 0.875, 0.2413], ["Sb", 0.375, 0.625, 0.2413], ["Sb", 0.625, 0.375, 0.2413], ["Sb", 0.875, 0.125, 0.2413], ["Sb", 0.625, 0.875, 0.2413], ["Sb", 0.875, 0.625, 0.2413], ["In", 0.0, 0.25, 0.1931], ["In", 0.25, 0.0, 0.1931], ["In", 0.0, 0.75, 0.1931], ["In", 0.25, 0.5, 0.1931], ["In", 0.5, 0.25, 0.1931], ["In", 0.75, 0.0, 0.1931], ["In", 0.5, 0.75, 0.1931], ["In", 0.75, 0.5, 0.1931], ["Sb", 0.125, 0.125, 0.1448], ["Sb", 0.375, 0.375, 0.1448], ["Sb", 0.125, 0.625, 0.1448], ["Sb", 0.375, 0.875, 0.1448], ["Sb", 0.625, 0.125, 0.1448], ["Sb", 0.875, 0.375, 0.1448], ["Sb", 0.625, 0.625, 0.1448], ["Sb", 0.875, 0.875, 0.1448], ["In", 0.9953, 0.0031, 0.0946], ["In", 0.2405, 0.258, 0.0972], ["In", 0.9991, 0.4991, 0.0959], ["In", 0.249, 0.7523, 0.0947], ["In", 0.499, 0.9941, 0.0955], ["In", 0.7657, 0.2364, 0.0978], ["In", 0.4993, 0.5008, 0.0961], ["In", 0.7453, 0.7553, 0.0995], ["Sb", 0.1163, 0.3644, 0.0403], ["Sb", 0.3605, 0.1218, 0.0549], ["Sb", 0.1261, 0.8803, 0.0467], ["Sb", 0.3881, 0.6301, 0.0425], ["Sb", 0.6367, 0.3687, 0.0548], ["Sb", 0.8964, 0.1427, 0.0423], ["Sb", 0.6281, 0.8679, 0.0454], ["Sb", 0.8851, 0.6463, 0.0554], ["In", 0.0908, 0.2248, 0.9731], ["In", 0.2423, 0.0162, 0.9964], ["In", 0.9849, 0.7783, 0.9975], ["In", 0.2789, 0.4742, 0.0045], ["In", 0.5003, 0.2453, 0.0154], ["In", 0.7315, 0.0342, 0.0105], ["In", 0.5651, 0.6965, 0.9981], ["In", 0.7725, 0.4985, 0.0177], ["O", 0.3904, 0.127, 0.5998], ["O", 0.3053, 0.0964, 0.7801], ["Ta", 0.8117, 0.203, 0.6722], ["O", 0.4596, 0.2111, 0.8226], ["Ta", 0.5052, 0.9286, 0.6797], ["Ta", 0.6523, 0.6838, 0.8252], ["Ta", 0.239, 0.4942, 0.5235], ["O", 0.0584, 0.459, 0.6], ["O", 0.4013, 0.3715, 0.9922], ["O", 0.8743, 0.9253, 0.4885], ["O", 0.6676, 0.5768, 0.9773], ["Ta", 0.8195, 0.7739, 0.5842], ["O", 0.2487, 0.1733, 0.6612], ["O", 0.208, 0.9133, 0.8048], ["O", 0.3895, 0.8155, 0.892], ["O", 0.8147, 0.522, 0.7372], ["Ta", 0.7294, 0.2993, 0.8791], ["Ta", 0.5282, 0.8187, 0.9039], ["Ta", 0.1111, 0.9571, 0.9195], ["O", 0.921, 0.1276, 0.7539], ["O", 0.1631, 0.8617, 0.8808], ["O", 0.249, 0.1951, 0.8434], ["O", 0.7224, 0.1076, 0.7607], ["O", 0.0972, 0.3888, 0.8043], ["Ta", 0.7668, 0.4471, 0.7841], ["Ta", 0.0368, 0.5252, 0.7968], ["Ta", 0.7437, 0.9889, 0.7308], ["O", 0.623, 0.418, 0.669], ["O", 0.8739, 0.9376, 0.7372], ["O", 0.7345, 0.3956, 0.8385], ["O", 0.683, 0.5622, 0.7996], ["Ta", 0.104, 0.182, 0.6737], ["Ta", 0.6807, 0.5448, 0.9217], ["O", 0.6046, 0.239, 0.8904], ["O", 0.1444, 0.1719, 0.5292], ["O", 0.125, 0.2521, 0.7257], ["O", 0.7345, 0.0563, 0.5339], ["Ta", 0.9541, 0.5306, 0.9477], ["O", 0.1034, 0.0653, 0.872], ["O", 0.7784, 0.545, 0.651], ["O", 0.4394, 0.3456, 0.597], ["Ta", 0.5758, 0.1255, 0.8527], ["O", 0.4936, 0.2294, 0.744], ["O", 0.8243, 0.3063, 0.7789], ["O", 0.2845, 0.3267, 0.785], ["O", 0.7668, 0.7692, 0.8193], ["O", 0.0051, 0.5659, 0.535], ["O", 0.8372, 0.347, 0.687], ["O", 0.947, 0.7211, 0.6028], ["O", 0.4669, 0.5223, 0.5459], ["O", 0.4253, 0.4369, 0.8313], ["Ta", 0.156, 0.7844, 0.779], ["Ta", 0.3483, 0.31, 0.9439], ["O", 0.2536, 0.4587, 0.7288], ["O", 0.2184, 0.9161, 0.9494], ["O", 0.0888, 0.0652, 0.7895], ["O", 0.8402, 0.2226, 0.8979], ["Ta", 0.2056, 0.0659, 0.8249], ["O", 0.7616, 0.6378, 0.5669], ["O", 0.1095, 0.0687, 0.9642], ["O", 0.5754, 0.7494, 0.7856], ["O", 0.3792, 0.6275, 0.708], ["Ta", 0.8588, 0.9196, 0.9338], ["Ta", 0.5615, 0.7469, 0.6143], ["O", 0.5045, 0.6454, 0.8471], ["Ta", 0.7473, 0.9139, 0.8353], ["O", 0.5348, 0.9062, 0.6198], ["O", 0.9487, 0.0332, 0.9132], ["O", 0.6406, 0.9112, 0.7045], ["O", 0.3099, 0.6342, 0.526], ["O", 0.5127, 0.0579, 0.6585], ["O", 0.5937, 0.6017, 0.6118], ["O", 0.1071, 0.5524, 0.8484], ["O", 0.8429, 0.8268, 0.9755], ["O", 0.2393, 0.7738, 0.7349], ["O", 0.5224, 0.0388, 0.8084], ["O", 0.0046, 0.0165, 0.5337], ["O", 0.8833, 0.1111, 0.5713], ["O", 0.594, 0.103, 0.9913], ["O", 0.2396, 0.2996, 0.5958], ["O", 0.1095, 0.7706, 0.5208], ["O", 0.3036, 0.3704, 0.6597], ["O", 0.4902, 0.9977, 0.5475], ["O", 0.5376, 0.5037, 0.9084], ["Ta", 0.7365, 0.5262, 0.5986], ["O", 0.0715, 0.6671, 0.784], ["O", 0.7108, 0.1931, 0.8329], ["O", 0.6154, 0.1366, 0.5897], ["Ta", 0.5192, 0.882, 0.7787], ["Ta", 0.7462, 0.1736, 0.5689], ["O", 0.7688, 0.0149, 0.9518], ["O", 0.4055, 0.6944, 0.5914], ["Ta", 0.1628, 0.3678, 0.7548], ["O", 0.7512, 0.8524, 0.5414], ["Ta", 0.1806, 0.4099, 0.6249], ["O", 0.4602, 0.2114, 0.9552], ["Ta", 0.186, 0.494, 0.8885], ["Ta", 0.4458, 0.7056, 0.5321], ["O", 0.391, 0.0143, 0.9713], ["Ta", 0.4427, 0.118, 0.7714], ["O", 0.0166, 0.6415, 0.9688], ["Ta", 0.5084, 0.0454, 0.598], ["O", 0.0096, 0.8701, 0.9414], ["Ta", 0.289, 0.8517, 0.8512], ["O", 0.9851, 0.2766, 0.5641], ["Ta", 0.3483, 0.2451, 0.6295], ["O", 0.2771, 0.7354, 0.6517], ["O", 0.7444, 0.2764, 0.5339], ["O", 0.5531, 0.7752, 0.5592], ["O", 0.4098, 0.5322, 0.6358], ["O", 0.7035, 0.7754, 0.6203], ["O", 0.2199, 0.5401, 0.6523], ["O", 0.6698, 0.4006, 0.7428], ["Ta", 0.4983, 0.4722, 0.5955], ["O", 0.0527, 0.8742, 0.7609], ["O", 0.6623, 0.0142, 0.8618], ["O", 0.3622, 0.9092, 0.6786], ["Ta", 0.0406, 0.1428, 0.565], ["Ta", 0.9738, 0.1563, 0.885], ["O", 0.6096, 0.822, 0.8591], ["Ta", 0.5564, 0.3096, 0.7014], ["O", 0.4609, 0.4251, 0.7133], ["O", 0.7175, 0.4057, 0.9191], ["O", 0.9198, 0.4038, 0.5013], ["O", 0.8728, 0.9121, 0.5919], ["Ta", 0.0102, 0.011, 0.7479], ["O", 0.2429, 0.7355, 0.822], ["Ta", 0.8523, 0.9744, 0.5424], ["Ta", 0.278, 0.6349, 0.6124], ["Ta", 0.4416, 0.5364, 0.8691], ["O", 0.247, 0.2228, 0.9579], ["O", 0.9064, 0.7514, 0.5332], ["O", 0.6749, 0.2306, 0.6946], ["O", 0.2628, 0.4378, 0.9416], ["Ta", 0.7503, 0.454, 0.695], ["O", 0.7791, 0.0641, 0.6845], ["O", 0.488, 0.0821, 0.893], ["O", 0.3001, 0.9988, 0.8584], ["O", 0.3253, 0.4006, 0.4992], ["Ta", 0.3532, 0.4917, 0.6911], ["O", 0.4834, 0.0065, 0.7385], ["O", 0.3894, 0.3143, 0.8912], ["O", 0.2583, 0.499, 0.5805], ["O", 0.4589, 0.8226, 0.7332], ["O", 0.4148, 0.8667, 0.814], ["O", 0.0664, 0.4827, 0.7447], ["O", 0.6691, 0.9239, 0.7838], ["O", 0.5295, 0.6524, 0.494], ["O", 0.1005, 0.3229, 0.6557], ["O", 0.3099, 0.5769, 0.8866], ["O", 0.6376, 0.4279, 0.5846], ["O", 0.1244, 0.4073, 0.5273], ["Ta", 0.3507, 0.7678, 0.6986], ["O", 0.9408, 0.1875, 0.8326], ["O", 0.0621, 0.4702, 0.9195], ["O", 0.8073, 0.8723, 0.8865], ["Ta", 0.3434, 0.3041, 0.8352], ["O", 0.0415, 0.2481, 0.9155], ["O", 0.0836, 0.0512, 0.7039], ["Ta", 0.8295, 0.1703, 0.7942], ["O", 0.158, 0.6763, 0.5881], ["O", 0.2273, 0.3852, 0.8618], ["O", 0.0871, 0.1274, 0.6155], ["O", 0.8515, 0.4501, 0.5801], ["Ta", 0.032, 0.6958, 0.5557], ["O", 0.954, 0.1845, 0.6718], ["O", 0.5596, 0.9273, 0.9363], ["O", 0.5563, 0.7092, 0.9365], ["O", 0.8996, 0.5016, 0.8052], ["O", 0.7825, 0.2275, 0.6201], ["Ta", 0.5027, 0.0658, 0.9494], ["O", 0.4683, 0.2557, 0.6642], ["O", 0.166, 0.5712, 0.4835], ["O", 0.4947, 0.7661, 0.6641], ["O", 0.3847, 0.8181, 0.5059], ["O", 0.9042, 0.4464, 0.9866], ["O", 0.6865, 0.6288, 0.8781], ["Ta", 0.9787, 0.419, 0.5559], ["O", 0.8328, 0.5712, 0.9243], ["O", 0.8393, 0.0088, 0.8182]]}, "definitions": "The barrier for holes is the channel's valence edge less the insulator's, and that for electrons is the insulator's conduction edge less the channel's. By our own rule, the glass's valence edge passes over one filled level for every 20 anions, which in oxides usually puts it 0.2 to 0.7 eV under the highest, and with nitrogen can put it further. Its conduction edge passes over up to as many empty levels that are spread over fewer than ten atoms.", "notes_on_the_results": {"caveats": ["The channel has next to no gap in this calculation, and any that the real one has would lower the barrier for electrons."]}, "run_times": ["r²SCAN and HSE06 on the channel's crystal in our DFT code (8 atoms): 59 s on 16 vCPUs (AMD EPYC).", "melt, quench and vibrations of the glass with PET-MAD, 6 runs (98 atoms): 900 to 1,981 s each on 4 vCPUs (AMD EPYC, Intel Xeon).", "r²SCAN relaxation of the glass in our DFT code, 6 runs (98 atoms): 135 to 507 s each on 16 vCPUs (AMD EPYC, Intel Xeon).", "levels of the glass in our DFT code, once with HSE06 and twice with dielectric-dependent PBE0, 6 runs (98 atoms): 205 to 414 s each on 16 vCPUs (AMD EPYC).", "melt and quench of the insulator on the channel with PET-MAD, 10 runs (268 atoms): 643 to 1,866 s each on 16 vCPUs (AMD EPYC, Intel Xeon).", "r²SCAN relaxation of the stack in our DFT code, 10 runs (268 atoms): 347 to 1,043 s each on 16 vCPUs (AMD EPYC, Intel Xeon)."]}